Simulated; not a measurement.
{"title": "The resistivity that dilute Nb adds to Cu", "method": "Plane-wave PAW DFT in our DFT code, at 570 eV with a Fermi–Dirac smearing of 0.1 eV. In a small cell of 64 sites, r²SCAN relaxed each defect from one or more shaken starts with no symmetry, and the lowest end was searched for lower electronic and magnetic states in each functional but LAK, which is run without spin, and only where r²SCAN finds no moment. A moment that gains under 0.01 eV is dropped. That form, and up to two within 0.2 eV of it, were then relaxed with their symmetry held in a large cell of 216 sites at the crystal's own lattice, which chose between them. The resistivity is that of a lone defect in the infinite metal, to all orders in the large cell's self-consistent potential (on 4×4×4 k-points), and is averaged over its equivalent sites and orientations. One at.% is one defect for each 100 of the crystal's atoms. PBEsol, RPBE and LAK take the same structure, scaled to their own volume of the crystal. It's the cold, dilute limit, with no phonons, clusters or Kondo effect, and with no spin–orbit coupling unless that is named.", "our tests": "In our r²SCAN tests on about ten symmetric defects in six good metals, a denser mesh or a smearing of 0.04 eV changed the resistivity by at most 2%, and a cell of half the size by at most 4% (or 5% for one very weak scatterer). On 28 impurities' places, about twice as many fresh starts of the same kinds found nothing lower by more than about 0.01 eV, but other kinds of start often did. The functionals' spread is no bound on the error. Where H, B, C, N, O, F, P, S, Cl or Ar stands for a host atom, it was also searched from farther off that site. That found a lower form or pair at about one site in five, as their records say. Other guests had that search only in a few roomy hosts. About 600 of the searched sites also had a wider search in VASP, which led to a still lower form or pair at about 4% of them, so some of the rest probably have one too.", "lab check": "This method passed its lab check on elemental metals. The main method differed from the measured residual resistivities of 67 solutes and vacancies, in 12 elemental metals, by 30% on average, where our limit for passing is 35%. The 6 vacancies were off by a factor of 1.6 on average (5 too high), and the 12 solutes in cobalt by a factor of 1.6 on average (11 too low). The worst was a magnetic solute, too low by a factor of 4.9 in r²SCAN, but within a quarter in three other functionals. The main method differed from 6 less certain values, among them Ru's only two, by a factor of 2.3 on average. We found no measurement for Rh, Ir or a compound.", "host": {"formula": "Cu", "structure": "fcc", "space group": "Fm-3m (225)", "a, b and c in r²SCAN, Å": [3.576, 3.576, 3.576]}, "defects": [{"defect": "Nb on the Cu site", "the added resistivity in the dilute limit, in µΩ·cm per at.%, as a mean over directions": {"r²SCAN": 16.6, "PBEsol": 16.6, "RPBE": 16.8, "LAK": 16.7}, "the methods' range, as % of their mean": 1, "that resistivity from the small cell, in r²SCAN": {"relaxed": 16.8, "with the host's atoms left on their sites": 16.8}, "the relaxed defect, in r²SCAN": {"nearest atoms' distances from it, Å (and those of their sites in the perfect crystal)": ["12 Cu at 2.60 (2.53)"], "largest move of a host atom, Å": 0.07, "swelling of the crystal at a fixed number of sites, Å³, from the stress": 8.4, "Bader charge, e": 1.1}, "search": {"starts": 1}, "doubts": ["Some of these results are doubtful; see the notes after them."], "notes_on_the_results": {"doubts": ["Its r²SCAN energy of formation is about 0.3 eV lower than in the small cell, and so may not have converged."]}}], "series": ["The resistivity of Nb in place of an atom in conductors for wiring", "The resistivity of foreign atoms on the Cu site of Cu"], "structures, in r²SCAN": {"crystal": {"primitive vectors, Å": [[0.0, 1.7879, 1.7879], [1.7879, 0.0, 1.7879], [1.7879, 1.7879, 0.0]], "atoms, Å": ["Cu 0 0 0"], "supercell, in primitive vectors": [[6, 0, 0], [0, 6, 0], [0, 0, 6]]}, "Nb on the Cu site": {"place in the crystal, Å": [0.0, 0.0, 0.0], "nearest atoms, from there": ["Nb 0 0 0", "Cu 1.836 1.836 0", "Cu -1.836 -1.836 0", "Cu 1.836 0 1.836", "Cu 0 -1.836 1.836", "Cu -1.836 0 -1.836", "Cu 0 1.836 -1.836", "Cu 0 1.836 1.836", "Cu -1.836 0 1.836", "Cu -1.836 1.836 0", "Cu 0 -1.836 -1.836", "Cu 1.836 0 -1.836", "Cu 1.836 -1.836 0", "Cu 0 0 3.569", "Cu 0 3.569 0", "Cu -3.569 0 0", "Cu 3.569 0 0", "Cu 0 -3.569 0", "Cu 0 0 -3.569"]}}, "run_times": ["r²SCAN relaxation of the perfect crystal in our DFT code (1 atoms): 4 s on 8 vCPUs (AMD EPYC).", "r²SCAN relaxations from several starts, without symmetry, in our DFT code (64 atoms): 620 s on 16 vCPUs (AMD EPYC).", "r²SCAN search for lower electronic states in our DFT code (64 atoms): 332 s on 16 vCPUs (AMD EPYC).", "PBEsol stresses of the perfect crystal, for its volume, in our DFT code (1 atoms): 5 s on 8 vCPUs (AMD EPYC).", "PBEsol search for lower electronic states in our DFT code (64 atoms): 147 s on 16 vCPUs (AMD EPYC).", "RPBE stresses of the perfect crystal, for its volume, in our DFT code (1 atoms): 6 s on 8 vCPUs (AMD EPYC).", "RPBE search for lower electronic states in our DFT code (64 atoms): 168 s on 16 vCPUs (AMD EPYC).", "r²SCAN relaxation in our DFT code (216 atoms): 109 s on 16 vCPUs (AMD EPYC).", "r²SCAN residual resistivity in our DFT code, 3 runs (64 to 216 atoms): 30 to 300 s each on 16 vCPUs (AMD EPYC).", "PBEsol residual resistivity in our DFT code (216 atoms): 242 s on 16 vCPUs (AMD EPYC).", "RPBE residual resistivity in our DFT code (216 atoms): 292 s on 16 vCPUs (AMD EPYC).", "LAK stresses of the perfect crystal, for its volume, in our DFT code (1 atoms): 6 s on 8 vCPUs (AMD EPYC).", "LAK residual resistivity in our DFT code (216 atoms): 290 s on 16 vCPUs (AMD EPYC).", "r²SCAN single point on the perfect supercell in our DFT code, 2 runs (64 to 216 atoms): 12 to 35 s each on 16 vCPUs (AMD EPYC).", "PBEsol single point on the perfect supercell in our DFT code (216 atoms): 30 s on 16 vCPUs (AMD EPYC).", "RPBE single point on the perfect supercell in our DFT code (216 atoms): 32 s on 16 vCPUs (AMD EPYC).", "r²SCAN stresses of the perfect crystal, for its volume, in our DFT code (1 atoms): 7 s on 8 vCPUs (AMD EPYC)."]}